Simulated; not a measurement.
{"formula": "WSe2", "space_group": "P6_3/mmc", "property": "point defect", "of": {"defect": "interstitial Fe"}, "method": {"name": "HSE06 supercell at one k-point, with the atoms relaxed from where r²SCAN+rVV10 left them after a search in PBEsol, and corrected for its size, with r²SCAN+rVV10's changes of energy in a larger supercell of 114 atoms", "program": "VASP 6.6.1, with our DFT code for the band gap and the permittivities, and pydefect 0.10.1 for the correction", "known_error": "Twelve levels of V to Ni in five semiconductors, none an oxide or halide, lay 0.2 eV too near the valence band on average and up to 0.75; those tests had no larger supercell and no relaxation in the hybrid. This method failed a later check on impurities of many sorts, though it would have passed without the cases in Ge. It missed 11 of 52 measured levels, and we allowed at most a fifth. With each missed one put at a band edge, it was off by 17% of the gap on average, and a guess of mid-gap by 24%. That leaves out 54 more, which it hadn't settled or hadn't been run for. Of the 33 in hosts other than Ge it missed 2, and was off by 9%, against that guess's 24%."}, "notes": ["Charges from +4 to −2 were calculated, in a supercell of 54 atoms whose images lie 9.9 Å apart. There, at one mean-value k-point, away from Γ, VASP relaxed 37 defect structures with PBEsol, and then, with r²SCAN+rVV10, the best at each charge that the defect held. A relaxation stops, often at its first step in the second functional, once it is predicted to gain under 4 meV more in the first or 8 meV in the second, and that gain is counted. One that runs out of steps may have up to 50 meV left. The size correction (after Kumagai and Oba) uses a static permittivity of 6.4 to 14.6 by axis.", "Only its likeliest places were calculated, so a lower one may have been missed. Only the nearest neighbours are listed, so longer bonds may be left out.", "The remaining notes are on the crystal's structure and ground state.", "The gap in r²SCAN+rVV10 is typically 20 to 30% too narrow, by our tests."], "caution": "Some of these results are doubtful; see the notes after them.", "values": {"host_band_gap_eV": 1.52, "stable_charges": [2, 1, 0], "transition_levels": [{"charges": "+2/+1", "above_valence_band_eV": 0.05, "below_conduction_band_eV": 1.47}, {"charges": "+1/0", "above_valence_band_eV": 1.45, "below_conduction_band_eV": 0.07}]}, "structure": {"cell": {"a": 3.3, "c": 13.149}, "sites": [["W", "2c", "1/3", "2/3", 0.25], ["Se", "4f", "1/3", "2/3", 0.6233]], "relaxed_in": "r²SCAN+rVV10", "starting_structure": "a measured one from the Crystallography Open Database"}, "ground_state": {"method": "r²SCAN+rVV10", "program": "our DFT code", "energy_above_hull_meV_per_atom": 0, "magnetic_order": "none"}, "notes_on_the_results": {"notes": ["VASP then relaxed the perfect cell and seven of the defect's structures in HSE06, on the same lattice but without dispersion forces. The perfect cell's atoms moved by up to 0.02 Å, which gained 0.13 eV, and the defect's structures were given the same moves beforehand. The valence-band top is the perfect cell's highest level, moved by r²SCAN's step from its k-point to the true top. The gap of 1.52 eV is HSE06's by our DFT code on r²SCAN's structure, plus the 0.02 eV by which relaxing widened it at the cell's k-point. These values leave out spin–orbit coupling, which narrows the ground state's gap by 0.08 eV.", "With r²SCAN+rVV10, VASP also relaxed the states that are stable or nearly so in a larger supercell, of 114 atoms whose images lie 14.4 Å apart, and corrected them likewise. That changed their energies by +0.17 eV at +2, +0.04 eV at +1, +0.01 eV at 0, +0.01 eV at −1 and +0.05 eV at −2. HSE06 wasn't run in that cell, and its energies at those charges are given the same changes.", "As the Fermi level rises through the gap, the defect's charge goes from +2 to +1, then 0. (+2/+1) lies 0.05 eV above the valence-band top and 1.47 eV below the conduction-band bottom. (+1/0) lies 1.45 eV above the valence-band top and 0.07 eV below the conduction-band bottom. No negative state was found to be stable in the gap (though the crossing (0/−1) lies only 0.18 eV inside the conduction band).", "Counting from the valence-band top, the study from r²SCAN+rVV10's energies, in HSE06's gap of 1.50 eV on r²SCAN's structure, has (+1/0) at 1.00 eV; (0/−1) at 1.35 eV.", "At a charge of +2, with four unpaired electrons and 87% of the atoms' spin on one Fe, it has 4 Se at 2.34 to 2.41 Å. At a charge of +1, with three unpaired electrons and 90% of the atoms' spin on one Fe, it has 4 Se at 2.30 to 2.39 Å. At a charge of 0, with two unpaired electrons and 77% of the atoms' spin on one Fe, it has 4 Se at 2.31 to 2.36 Å and 1 W at 2.79 Å.", "In HSE06 some of the charge is in a band at a charge of +4, so that state is left out.", "The defect's own relaxation in HSE06 gained 0.06 eV at +2, 0.04 eV at +1, 0.12 eV at 0, 0.11 eV at −1 and 0.01 eV at −2.", "Where Fe has a partly filled d or f shell, its levels are less sure, since its starting structures and spins come from semilocal functionals, and a hybrid too can misplace such a shell. That near the valence-band top, and at so high a charge, (+2/+1) may not lie in the gap at all, given the error of the correction for the cell's size.", "The functionals r²SCAN+rVV10 and HSE06 agree that this defect can turn positive (a donor level), but not on whether it can also turn negative (an acceptor level): in r²SCAN+rVV10 it is stable at a charge of +1, 0 and −1; in HSE06 at +2, +1 and 0. A level counts here however deep it is, and needn't dope the crystal. The one level that can be compared is (+1/0): r²SCAN+rVV10 and HSE06 put it 67% and 95% of the way up their gaps, and differ by 28% of the gap. These results aren't independent: the hybrid starts from r²SCAN+rVV10's structures and spins and tries no other charge, and r²SCAN+rVV10 takes HSE06's band edges. The defect wasn't calculated in DD-RSH-CAM.", "Across a series of dopants between the atoms in this crystal, r²SCAN+rVV10, HSE06 and DD-RSH-CAM mostly agree on the trend of the levels that all three give as values. Among 8 dopants, 18 pairs of those levels have the same charges and lie at least 5% of the gap apart in some functional, and all three put 17 of these pairs in the same order. That leaves out any level that one of them doesn't settle, on which they may agree less. On whether a dopant can turn positive, negative, both or neither anywhere in the gap, they agree for 10 of the 11 whose stable charges all three give."]}, "run_times": {"this_property": ["Our DFT code, r²SCAN single point, 2 runs (6 atoms): 4 s (363 k-points) and 6 s (98 k-points) on 4 vCPUs.", "Our DFT code, r²SCAN single point with band energies, 3 runs (6 atoms): from 4 s (98 k-points, bands at 27 k-points) to 15 s (243 k-points, bands at 4 k-points) on 4 vCPUs, summing to 28 s.", "Our DFT code, HSE06 single point with band energies (6 atoms, 128 k-points, bands at 3 k-points): 21 s on 16 vCPUs (AMD EPYC).", "Our DFT code, r²SCAN DFPT Γ-point phonons, permittivity and Born charges with their ground state (6 atoms, 128 k-points, further k-points of its own for the field's response): 44 s on 4 vCPUs (AMD EPYC 9R45).", "pydefect, finite-size charge corrections, 47 runs: 1 to 3 s each on 4 vCPUs, summing to 1.9 min.", "Its runs, timed or not, include those on the perfect crystal, and the semilocal search for the defect's structures."]}}